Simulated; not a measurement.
{"step": "CCCC* → CCC* + C*", "face": "RuAl(100)", "about": "Part of a survey of atoms and small clusters of C, B, Si and P, some with N or O, which a precursor or co-reactant might leave in the thermal atomic layer deposition of RuAl on itself. The slab was cut from the crystal at rev-vdW-DF2's lattice (a = 2.993 Å), and is 8.8 Å thick, with its lowest 57% of atoms held and Al outermost. In rev-vdW-DF2 it had the lowest surface energy of 8 endings of 5 low-index faces that aren't polar, each in its smallest cell, at chemical potentials midway between those of the film's equilibria with its two neighbouring solids. In rev-vdW-DF2's tests of this slab with Cl, CO and an adatom, a finer k-mesh than the energies' moved an energy of adsorption by up to 0.02 eV (0.9%), a wider cell (where the site was the same) by 0.02 eV (0.9%), and more held layers by 0.02 eV (1.2%), where the percentages are of those energies' mean size.", "method": "Plane-wave PAW DFT in our DFT code. rev-vdW-DF2 made the structures and vibrations, from starts that learned potentials proposed, and r²SCAN+rVV10, optB88-vdW and RPBE are single points on those structures. optB88-vdW is close kin to rev-vdW-DF2, so their agreement shows little, and RPBE has no dispersion, so it binds large fragments too weakly. A star marks what is adsorbed. Each fragment is alone in its cell on a clean face, where a film that grows is crowded and rough. Energies are electronic, with no zero-point energy unless they say so. The slab is Al48Ru36, with its lowest 48 atoms held, in a cell of 1.07 nm² by 25 Å, with a dipole correction. Its k-mesh is 2×2 shifted for structures and 3×3 for energies, which are extrapolated from a Gaussian smearing of 0.2 eV. Each energy had a search for lower electronic states. rev-vdW-DF2's also tested for a magnet, and the other methods have spin only where it found one. Wavenumbers are with the slab held still, so by the reduced mass the stretch of a bond to one of its atoms is too low, by up to about half where that atom is much the lighter. Reactants and products are each at their lowest found, and apart, from runs that aren't among those timed here. Atoms count as bonded within 1.22 times the sum of their covalent radii plus 0.1 Å, and hollows of different stacking aren't told apart.", "search": "The learned potential PET-MAD began 18 scans and 40 guesses with the bonds half made, and refined the lowest, which it also tried at 24 other places. Another learned potential climbed from 32 copies of the lowest tops. DFT tried 4 of the lowest paths, and a lower one may exist. Moves between sites and conformers are taken to be faster than the step. One calculator jumped between all these structures, which is the likely cause of any warning on its trajectory's energy.", "known_errors": ["Against 15 barriers of small molecules on Ru, Rh, Ir and NiAl, derived from measurements (three are those of functionals that match molecular beams, one of them RPBE), the mean absolute error was 0.41 eV (46% of the mean size) in rev-vdW-DF2, 0.50 (55%) in r²SCAN+rVV10, 0.35 (39%) in optB88-vdW and 0.16 (18%) in RPBE. On average rev-vdW-DF2 put the 7 from the gas 0.56 eV (77%) too low, the 5 splittings on the surface 0.29 eV (31%) too low and the 3 recombinations 0.28 eV (22%) too high. In rev-vdW-DF2, 29 differences between them of over 0.2 eV (0.87 on average) were 58% off, and 86% had the right sign. So rev-vdW-DF2 missed our pass mark (0.2 eV and 25%, with differences under 50% off and 85% right in sign). RPBE met it. Trends between faces are barely tested. No measured case had a halogen, a precursor or a large ligand, or was on Mo or a silicide.", "No measured case had B, Si, P, a bare cluster or a C–C scission, and the error in an energy of formation grows with each atom.", "A random 162 steps were searched again on PET-MAD alone, about three times as hard and from another seed. In rev-vdW-DF2 its top was over 0.1 eV lower (about 14% of a typical barrier) in 24, and that much higher in 11. Only 10 of the lower ones were converged saddles that lead to the products, and those were at most 0.5 eV lower.", "As a test of the program alone, VASP made r²SCAN+rVV10 single points on the same structures for 1099 steps of smaller fragments without spin. Its barriers differed from our DFT code's by a mean 0.004 eV (0.6% of their mean size), and by at most 0.03."], "outcome": "The top is a saddle that was converged on DFT's forces, with a negative curvature along its mode. DFT relaxations from its two sides gave the structures before and after it. Those could stop at 0.05 eV/Å, so either may be a shelf and no true minimum.", "top_above_the_reactants_eV": {"rev-vdW-DF2": 2.0, "r²SCAN+rVV10": 2.08, "optB88-vdW": 1.91, "RPBE": 2.01, "range": "0.17 eV, 9% of their mean size (0.17 eV without RPBE)"}, "reaction_energy_eV": {"rev-vdW-DF2": 1.13, "r²SCAN+rVV10": 1.22, "optB88-vdW": 1.01, "RPBE": 0.96, "range": "0.26 eV, 24% of their mean size (0.21 eV without RPBE)", "signs": "agree"}, "rates": {"about": "By transition-state theory, at kT/h over the highest in free energy of the top and the two sides, with no tunnelling, diffusion or count of equivalent paths. Where two fragments meet, a constant is per site, and is to be multiplied by both coverages. The adsorbate's atoms vibrate harmonically on a rigid slab, with imaginary modes and those under 50 cm⁻¹ raised to that, which understates the entropy of what is loosely bound.", "°C": [200, 300, 400], "forward": {"rev-vdW-DF2_zero_point_change_to_the_top_eV": -0.04, "rev-vdW-DF2_prefactor_over_the_top_at_300_°C_per_s": "9.9e+12", "log10_rate_constant_per_s": {"rev-vdW-DF2": [-8.0, -4.3, -1.7], "r²SCAN+rVV10": [-8.8, -5.0, -2.3], "optB88-vdW": [-7.0, -3.5, -1.0], "RPBE": [-8.1, -4.4, -1.8], "range": [1.8, 1.5, 1.3], "range_without_RPBE": [1.8, 1.5, 1.3]}}, "backward": {"rev-vdW-DF2_zero_point_change_to_the_top_eV": -0.02, "rev-vdW-DF2_prefactor_over_the_top_at_300_°C_per_s": "8.2e+12", "log10_rate_constant_per_s": {"rev-vdW-DF2": [3.8, 5.4, 6.6], "r²SCAN+rVV10": [3.9, 5.5, 6.6], "optB88-vdW": [3.4, 5.1, 6.3], "RPBE": [1.9, 3.8, 5.2], "range": [2.0, 1.7, 1.4], "range_without_RPBE": [0.5, 0.4, 0.3]}}}, "in_rev-vdW-DF2": {"apart": {"CCCC*": "C to 2 Al (×4)", "C*": "C to 4 Al and 1 Ru", "CCC*": "C to 2 Al (×3)"}, "along_the_path": {"before": {"eV_against_the_top_on_the_structures_mesh": -1.97, "parting_C3–C4_Å": 1.4, "bonded": "C to 2 Al (×4)"}, "top": {"eV_against_the_top_on_the_structures_mesh": 0.0, "parting_C3–C4_Å": 2.48, "bonded": "C to 2 Al (×3); C to 2 Al and 1 Ru"}, "after": {"eV_against_the_top_on_the_structures_mesh": -0.4, "parting_C3–C4_Å": 3.47, "bonded": "C to 2 Al (×3); C to 2 Al and 2 Ru"}}, "at_the_top": {"bonds_to_the_slab_Å": {"C1–Al(s)": [1.95, 1.95], "C2–Al(s)": [2.34, 2.34], "C3–Al(s)": [2.22, 2.22], "C4–Al(s)": [1.91, 1.91], "C4–Ru(s)": [2.09]}, "own_bonds_Å": {"C1–C2": 1.37, "C2–C3": 1.29}, "bader_charge_e": -4.25, "bader_charges_e": {"C1": -1.28, "C2": -0.75, "C3": -0.55, "C4": -1.67}, "work_function_eV": {"clean": 3.36, "with_it": 4.47}, "d_band_centre_of_the_bonded_atoms_when_clean_eV": -1.24, "largest_move_of_a_slab_atom_Å": 0.27, "wavenumbers_cm-1": "27i 141 218 317 347 371 399 444 628 766 1125 1743", "structure_Å": "C1 0.00 0.00 1.15; C2 -1.06 0.71 1.65; C3 -2.11 1.40 1.92; C4 -3.85 2.57 0.59; Al(s) -0.22 -1.65 0.13; Al(s) 1.44 0.84 0.13; Al(s) -1.27 2.54 0.21; Al(s) -2.83 0.19 0.21; Ru(s) -3.20 2.13 -1.35; Al(s) -3.52 4.39 0.16; Al(s) -5.41 1.56 0.16"}}, "run_times": ["a search for a fragment's poses with the learned potential PET-MAD (88 atoms): 618 s on 16 vCPUs (Intel Xeon).", "a search for a step's saddles with the learned potential PET-MAD (88 atoms): 380 s on 16 vCPUs (Intel Xeon).", "rev-vdW-DF2 search for a saddle and its ends in our DFT code, with the learned potential PET-MAD choosing the steps, 2 runs (88 atoms): 371 to 3,168 s each on 16 vCPUs (Intel Xeon).", "rev-vdW-DF2 relaxation of a slab in our DFT code (84 atoms): 28 s on 16 vCPUs (AMD EPYC).", "rev-vdW-DF2 single point on a slab in our DFT code, with a search for lower electronic states, 3 runs (84 to 88 atoms): 19 to 209 s each on 16 vCPUs (AMD EPYC).", "r²SCAN+rVV10 single point on a slab in our DFT code, with a search for lower electronic states, 2 runs (84 to 88 atoms): 89 to 125 s each on 16 vCPUs (AMD EPYC).", "optB88-vdW single point on a slab in our DFT code, with a search for lower electronic states, 2 runs (84 to 88 atoms): 37 to 42 s each on 16 vCPUs (AMD EPYC).", "RPBE single point on a slab in our DFT code, with a search for lower electronic states, 2 runs (84 to 88 atoms): 21 to 69 s each on 16 vCPUs (AMD EPYC, Intel Xeon).", "searches for saddles and their ends with a learned potential, and not DFT (88 atoms): 19 s on one shared H100.", "rev-vdW-DF2 force constants of an adsorbate by finite differences in our DFT code (88 atoms): 969 s on 16 vCPUs (Intel Xeon)."]}